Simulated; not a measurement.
{"formula": "Ca3BiN", "space_group": "Pm-3m", "property": "effective masses", "method": {"name": "r²SCAN without spin–orbit coupling or phonons, as the bare bands' conductivity masses, averaged over each edge's carriers at 300 K", "program": "The DFT code and BoltzTraP2 26.3.1", "known_error": "Without spin–orbit coupling, masses in compounds of Tl, Pb, Bi, Po or At can be far off, and in our tests on two lead chalcogenides were about four times the measured ones or more."}, "notes": ["The distance to the next band is the least at one k-point, among the states within 0.1 eV of the edge.", "Spin–orbit coupling on its heavy atoms can change the masses markedly.", "Spin–orbit coupling splits a degenerate valence top, and in our tests on nine cubic crystals made the holes' density-of-states mass 1.8 times lighter.", "The remaining notes are on the crystal's structure and ground state.", "The ground state's two gaps alone don't show whether spin–orbit coupling has inverted the bands.", "Without spin–orbit coupling, the gap in r²SCAN of a compound of Pb, Bi or Po can be far wider than the real one, as it is in PbTe and Bi₂Te₃.", "With spin–orbit coupling a gap in r²SCAN is usually too narrow, unless the bands are inverted, so it needn't be nearer the real one than the gap without."], "caution": "Some of these results are doubtful; see the notes after them.", "values": {"electron_mass_mₑ": 0.28, "electron_density_of_states_mass_mₑ": 0.52, "effective_density_of_conduction_states_at_300_K_per_cm3": 9.3e+18, "conduction_bottom_at": "Γ", "distance_to_the_next_conduction_band_eV": 0.0, "hole_mass_mₑ": 0.28, "hole_density_of_states_mass_mₑ": 0.54, "effective_density_of_valence_states_at_300_K_per_cm3": 9.9e+18, "valence_top_at": "Γ", "distance_to_the_next_valence_band_eV": 0.0}, "structure": {"cell": {"a": 4.885}, "sites": [["Ca", "3c", 0, 0.5, 0.5], ["Bi", "1a", 0, 0, 0], ["N", "1b", 0.5, 0.5, 0.5]], "relaxed_in": "r²SCAN", "starting_structure": "a measured one from the Crystallography Open Database"}, "ground_state": {"method": "r²SCAN", "program": "dft", "energy_above_hull_meV_per_atom": 0, "magnetic_order": "none"}, "notes_on_the_results": {"notes": ["Two bands meet at the conduction bottom.", "Three bands meet at the valence top.", "Spin–orbit coupling may invert these bands, which would make these masses false."]}, "run_times": {"this_property": ["r²SCAN single point with band energies, 6 runs (5 atoms, 256 k-points): from 2 s (bands at 28 k-points) to 8 s (bands at 320 k-points) on 4 vCPUs (AMD EPYC), summing to 24 s.", "BoltzTraP2, band interpolation and Boltzmann transport (5 atoms, 5 bands, 183 irreducible k-points): 7 s on 4 vCPUs (Intel Xeon).", "Together these used 2.1 vCPU-minutes."]}}